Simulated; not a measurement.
{"formula": "NaLiAl2Te4", "space_group": "I-42m", "property": "point defect", "of": {"defect": "Al vacancy"}, "method": {"name": "r²SCAN+rVV10 supercell at one k-point, searched from several starting structures in PBEsol, corrected for its size, and set against HSE06's band edges", "program": "VASP 6.6.1, with our DFT code for the band edges and the permittivity, and pydefect 0.10.1 for the correction"}, "notes": ["Charges from +1 to −3 were calculated, in a supercell of 48 atoms whose images lie 11.8 Å apart. There, at one mean-value k-point, away from Γ, VASP relaxed 17 defect structures with PBEsol, and then, with r²SCAN+rVV10, the best at each charge that the defect held. A relaxation stops, often at its first step in the second functional, once it is predicted to gain under 4 meV more in the first or 8 meV in the second, and that gain is counted. One that runs out of steps may have up to 50 meV left. The size correction (after Kumagai and Oba) uses a static permittivity of 6.5 to 7.9 by axis.", "Only the nearest neighbours are listed, so longer bonds may be left out.", "The remaining notes are on the crystal's structure and ground state.", "The gap in r²SCAN+rVV10 is typically 20 to 30% too narrow, by our tests."], "caution": "Some of these results are doubtful; see the notes after them.", "values": {"stable_charges": null, "transition_levels": null, "formation_energy_with_fermi_level_at_valence_band_top_eV": null, "formation_energy_with_fermi_level_in_mid_gap_eV": null}, "structure": {"cell": {"a": 6.027, "c": 13.905}, "sites": [["Na", "2a", 0, 0, 0], ["Li", "2b", 0, 0, 0.5], ["Al", "4d", 0, 0.5, 0.25], ["Te", "8i", 0.2377, 0.2377, 0.3617]], "relaxed_in": "r²SCAN+rVV10", "starting_structure": "a calculated one from the Alexandria database"}, "ground_state": {"method": "r²SCAN+rVV10", "program": "our DFT code", "energy_above_hull_meV_per_atom": 59, "magnetic_order": "none"}, "notes_on_the_results": {"notes": ["The band edges are HSE06's, by our DFT code, 2.1 eV apart. Aligned by the mean electrostatic potential, HSE06's valence-band top lies 0.31 eV below r²SCAN+rVV10's, and its conduction-band bottom 0.08 eV above r²SCAN+rVV10's, whose gap is 1.74 eV with the supercell's settings. These values leave out spin–orbit coupling, which narrows the ground state's gap by 0.10 eV. Unless it is said below, a deep level stays put while those edges move, so its depth changes by that edge's shift.", "The defect's levels aren't settled, since at a charge of +1 and −1 the whole cell rearranged. Started from the same rearrangement, the perfect supercell gains nothing that matters in PBEsol, so the rearrangement is the defect's own, and reaches too far for this cell.", "The study goes on without counting those runs of the defect, so none of the numbers below is settled. As the Fermi level rises through the gap, the defect's charge goes from +1 to 0, then −1, then −2, then −3. (+1/0) lies 0.66 eV above the valence-band top and 1.47 eV below the conduction-band bottom. (0/−1) lies 1.01 eV above the valence-band top and 1.11 eV below the conduction-band bottom. (−1/−2) isn't settled: it comes out 1.26 eV above the valence-band top and 0.87 eV below the conduction-band bottom, but would move towards the trapped hole's level by as much as that one is too deep. The crossing (−1/−3) doesn't depend on that, and lies 1.58 eV above the valence-band top. (−2/−3) lies 1.91 eV above the valence-band top and 0.22 eV below the conduction-band bottom: its hole traps itself on a pair of Te that were 4.36 Å apart. That comes from the closed shell's own orbital, counted from the band edge, which avoids the self-interaction that spreads such a carrier. This level moves with that edge, so HSE06's shift is no part of its depth.", "At a charge of −3, its 4 nearest Te (at first 2.64 Å away) move about 0.05 Å outwards. At a charge of −1, one Te atom nearby moves 1.2 Å towards the site, and then has 1 Al at 2.67 Å, 1 Te at 2.82 Å and 1 Na at 3.13 Å. At a charge of 0, with one unpaired electron and 77% of the atoms' spin on two Te, one Te atom nearby moves 1.3 Å towards the site, and then has 1 Al at 2.69 Å, 1 Te at 2.81 Å and 1 Na at 3.21 Å, while one other Te atom moves 0.7 Å. At a charge of +1, one Te atom nearby moves 1.5 Å towards the site, and then has 1 Al at 2.74 Å, 1 Te at 2.83 Å and 1 Na at 3.38 Å, while one other Te atom moves 1.1 Å, and 4 atoms have between them formed 2 Te–Te bonds of 2.83 to 2.90 Å. At a charge of −2 the defect has the trapped hole. It is shared by two Te, which close from 4.36 to 3.67 Å and hold 47% and 27% of its orbital.", "Formation energy, not settled: 2.00 eV with the Fermi level in mid-gap (1.39 eV at the valence-band top and −0.15 eV at the conduction-band bottom), under the conditions of growth that favour the defect most, with a chemical potential, counted from the element at 0 K, of −1.22 eV for Al, in equilibrium with solid NaAlTe₂ from the Materials Project, solid NaAl₃Te₅ (structure by analogy) and solid Na₅Al₂Te₆ (structure by analogy). Under the conditions that favour it least, it costs 1.22 eV more. Where the energy is below zero, the defect would form until it had moved the Fermi level. These energies put the crystal 59 meV per atom above its competing phases of other formulas, so it is taken as level with them, which narrows the chemical potentials' range or fixes them.", "At a charge of 0 the defect can capture an electron from the conduction-band bottom, which frees 1.11 eV. Its luminescence isn't settled, since its levels aren't, so these numbers are only for information. The atoms then move, by 8.5 amu^½ Å in mass-weighted distance, and give 0.56 eV to phonons, so the emission peaks at 0.55 eV. Of that relaxation, 0.07 eV is the correction for the cell's size, mostly for the ions' polarisation beyond it. The motion and its forces are only those within the cell. By the forces that set off that motion, the phonons' mean energy is 22 meV, and so the Huang–Rhys factor is 26. That makes the band 0.26 eV wide at half its height in the cold, and 0.41 eV at 300 K. The two states' parabolas cross 0.14 eV up, which is the classical barrier to capture without light. Any error in HSE06's gap passes into these energies.", "At a charge of +1 and −1 at least one starting structure didn't settle, or rearranged the whole cell, and is left out. At a charge of −1 or above, the vacancy's holes can bond the anions around it in many ways. So further starting structures brought those anions together, or moved one towards the empty site. The most promising new structures, if any, were also relaxed in r²SCAN+rVV10, and count where it finds them clearly lower. A still lower one isn't ruled out.", "These further numbers aren't settled. States at a charge of +1 and −1 aren't counted, since the whole cell rearranged. If they are counted, then by r²SCAN+rVV10's own states, at +1, 0, −1, −2 and −3, without the trapped one, (+1/0) lies 0.81 eV above the valence-band top, (0/−1) lies 0.82 eV above the valence-band top and (−1/−2) lies 0.48 eV below the conduction-band bottom. The formation energy in mid-gap is then 1.80 eV, under the conditions of growth that favour the defect most."], "on_the_method": {"known_error": "This sort of defect wasn't checked systematically, but donors' levels deeper than 0.1 eV were 0.4 eV from measured ones on average, and anion vacancies' 0.6 eV; formation energies were 0.5 eV off for Schottky and Frenkel pairs, nearly all in halides, and a like calculation of neutral oxygen vacancies was 0.8 eV off."}}, "run_times": {"this_property": ["Our DFT code, r²SCAN single point, 2 runs (8 atoms): 8 s (36 k-points) and 12 s (147 k-points) on 4 vCPUs (Intel Xeon).", "Our DFT code, r²SCAN single point with band energies, 5 runs (8 atoms): from 9 s (36 k-points, bands at 5 k-points) to 17 s (36 k-points, bands at 14 k-points) on 4 vCPUs (Intel Xeon), summing to 62 s.", "Our DFT code, HSE06 single point with band energies (8 atoms, 75 k-points, bands at 2 k-points): 37 s on 16 vCPUs (AMD EPYC).", "Our DFT code, r²SCAN DFPT Γ-point phonons, permittivity and Born charges with their ground state (8 atoms, 75 k-points, further k-points of its own for the field's response): 76 s on 16 vCPUs (Intel Xeon).", "pydefect, finite-size charge corrections, 31 runs: 2 to 5 s each on 4 vCPUs, summing to 72 s.", "Its runs, timed or not, include those on the perfect crystal, and any on an element, but not those behind its hull of competing phases."]}}